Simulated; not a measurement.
{"formula": "K2CoCl4F2", "space_group": "C2/m", "property": "magnetocrystalline anisotropy and orbital moments", "method": {"name": "r²SCAN with spin–orbit coupling, by second variation with a local stand-in for r²SCAN's exchange–correlation kernel in the spins' response", "program": "dft", "known_error": "Our tests hardly cover such a crystal, and so don't give its error."}, "notes": ["In the calculated order, spins are opposed in half of the Co–Co pairs at 6.49 Å and in half at 6.55 Å. The real crystal's pattern can be another.", "Orbital moments are means over a site's atoms, within atomic spheres, in second variation, and positive where parallel to the atom's spin.", "The finest k-mesh has 320 points, with 218 empty bands and a smearing of 0.05 eV.", "The anisotropy is for 0 K, and includes the dipolar energy. We haven't tested the orbital moments against measurements.", "The remaining notes are on the crystal's structure and ground state.", "In our tests on five chlorides and bromides, the gap in r²SCAN with a U was up to 1.5 eV too narrow. We have tested no fluoride, whose gap may be several eV too narrow.", "r²SCAN+U can choose the wrong magnetic order, or give one to a crystal that really has none."], "caution": "Some of these results are doubtful; see the notes after them.", "values": {"anisotropy_constant_MJ_per_m3": 0.21, "anisotropy_energy_meV_per_magnetic_atom": 0.26, "easy_axis": "b", "hard_axis": "[1 0 0.59]", "direction_is_clear_of_the_known_error": null, "orbital_moments_μB": {"spins along b": {"Co": 0.054}, "spins along [0.18 0 1]": {"Co": 0.022}}}, "structure": {"cell": {"a": 11.107, "b": 6.725, "c": 6.709, "beta": 126.46}, "sites": [["K", "4i", 0.249, 0, 0.7935], ["Co", "2a", 0, 0, 0], ["Cl", "8j", 0.0289, 0.238, 0.2619], ["F", "4i", 0.1965, 0, 0.1431]], "relaxed_in": "r²SCAN+U (U = 2.3 eV on Co)", "starting_structure": "a calculated one from the Alexandria database"}, "ground_state": {"method": "r²SCAN+U", "program": "dft", "energy_above_hull_meV_per_atom": 123, "magnetic_order": "antiferromagnetic"}, "notes_on_the_results": {"notes": ["These values may be far off, even in sign, since it is an insulator whose Co has 3 of one spin's d orbitals, and 2 of the other's, over 80% full.", "Spin–orbit coupling is added to the collinear state by second variation. In r²SCAN the spin moments within atomic spheres are Co ±0.93, F ±0.04 μB. This calculation leaves out the U, so its moments and gap differ from the ground state's. Without spin–orbit coupling, and on a rough k-mesh, the gap is about 0.7 eV.", "The easiest direction comes out as b. Spins along [0.18 0 1] cost 0.259 meV per magnetic atom more, and along [1 0 0.59], the hardest, 0.505. The barrier between the first two is K = 0.206 MJ/m³. In our tests on insulators semilocal functionals have missed by as much as this K, so which direction is easiest is in some doubt. The order has less symmetry than the crystal, and this is for the domain whose spins are reversed by the shortest step along [1 −1 0] and kept by that along [110].", "In meV per magnetic atom, the energy along [0.18 0 1] less that along b is made of +0.260 from spin–orbit coupling in second variation and +0.000 from the dipolar fields of every atom's moment, an anion's too (without a sample's shape). Half the change in each element's spin–orbit energy is K +0.000, Co +0.341, Cl −0.017, F −0.058. That splits what two elements cause together equally between them, and would add up to the first part if second order were exact.", "The DFT code's own check of how the spins respond is poor here, so second variation may be far off a self-consistent result."]}, "run_times": {"this_property": ["r²SCAN single point with force-theorem magnetic anisotropy, 2 runs (18 atoms, 40 k-points, spin-polarised): 88 s and 6.8 min (320-point k-mesh for the non-self-consistent bands) on 16 vCPUs (Intel Xeon).", "pymatgen, Ewald sums of magnetic dipoles: 1 s on 4 vCPUs (Intel Xeon).", "Together these used 2.2 vCPU-hours."]}}